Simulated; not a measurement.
{"formula": "Na2SrPaS4", "space_group": "I-4m2", "property": "effective masses", "method": {"name": "r²SCAN+rVV10 without spin–orbit coupling or phonons, as the bare bands' conductivity masses, averaged over each edge's carriers at 300 K", "program": "The DFT code and BoltzTraP2 26.3.1", "known_error": "We have no test on magnets or on bands as narrow as its holes', whose masses depend strongly on the functional, and whose real carriers often hop as small polarons."}, "notes": ["A carrier's mass is the harmonic mean over directions.", "The distance to the next band is the least at one k-point, among the states within 0.1 eV of the edge.", "The masses are averaged over magnetic domains.", "The moments are held in their order, which a real crystal may have lost at 300 K. Another order, even of nearly the same energy, can halve or double a heavy mass.", "Values are capped at 50 mₑ. A heavier mass is only rough, and the interpolation's noise can make it far too light.", "In reality an actinide's 5f bands are much changed by spin–orbit coupling and by correlation, which are left out, so the figures for any edge that is made of them are only a rough guide.", "The remaining notes are on the crystal's structure and ground state.", "Few compounds of Pa have been made, so a missing competing phase is likelier than usual.", "A partly filled 5f shell has several states in r²SCAN, and a calculation can end in one that is up to 0.1 eV per atom above the lowest, with another gap and another ranking of the magnetic orders.", "r²SCAN puts the filled 5f levels of protactinium too high and the empty ones too low, so the real gap may be much wider than r²SCAN's.", "The ground state's two gaps alone don't show whether spin–orbit coupling has inverted the bands.", "With spin–orbit coupling a gap in r²SCAN+rVV10 is usually too narrow, unless the bands are inverted, so it needn't be nearer the real one than the gap without.", "r²SCAN+rVV10 can choose the wrong magnetic order, or give one to a crystal that really has none."], "caution": "Some of these results are doubtful; see the notes after them.", "structure": {"cell": {"a": 5.694, "c": 11.998}, "sites": [["Na", "2a", 0, 0, 0], ["Na", "2c", 0, 0.5, 0.25], ["Sr", "2b", 0, 0, 0.5], ["Pa", "2d", 0, 0.5, 0.75], ["S", "4e", 0, 0, 0.2507], ["S", "4f", 0, 0.5, 0.5279]], "relaxed_in": "r²SCAN+rVV10", "starting_structure": "a calculated one from the Alexandria database"}, "values": {"electron_mass_mₑ": 0.81, "electron_masses_by_direction_mₑ": {"in the ab plane": 0.6, "along c": 2.9}, "electron_density_of_states_mass_mₑ": 0.92, "effective_density_of_conduction_states_at_300_K_per_cm3": 2.2e+19, "distance_to_the_next_conduction_band_of_its_spin_eV": 0.18, "hole_mass_mₑ": "over 50", "hole_masses_by_direction_mₑ": {"in the ab plane": "over 50", "along c": "over 50"}, "hole_density_of_states_mass_mₑ": 27, "effective_density_of_valence_states_at_300_K_per_cm3": 3.5e+21, "distance_to_the_next_valence_band_of_its_spin_eV": 1.91}, "ground_state": {"method": "r²SCAN+rVV10", "program": "dft", "energy_above_hull_meV_per_atom": 43, "magnetic_order": "antiferromagnetic"}, "notes_on_the_results": {"notes": ["Spin–orbit coupling, which is left out, takes much of r²SCAN+rVV10's gap, so the real masses may be far from these, and even several times lighter.", "Holes: 1000 mₑ in the ab plane and 230 along c, with a harmonic mean of 470. Their density-of-states mass, with all bands and valleys, is 26.7 mₑ. At the edge's own wavevector, the next band of its spin lies 1.93 eV lower. Among the states within 0.1 eV of the edge, that vertical distance falls to about 1.91 eV.", "The gap of these bands, 0.77 eV, is well under HSE06's, 2.06, so their edges may be other states than the real ones, or have other shapes.", "The magnetic cell is twice as large as the crystal's primitive cell. That folds the bands, so the next band can be the same one, brought from another wavevector.", "The remaining notes are on the crystal's structure and ground state.", "The ground state's moments on protactinium are the spins alone, without the orbital moments that spin–orbit coupling brings. The real moments on protactinium, and their order, may be quite different, or they may vanish."]}, "run_times": {"this_property": ["r²SCAN+rVV10 single point with band energies, 7 runs (16 atoms, 5×5×5 k-mesh, spin-polarised): from 23 s (bands at 4 k-points) to 3.2 min (bands at 320 k-points) on 16 vCPUs, summing to 9.5 min.", "BoltzTraP2, band interpolation and Boltzmann transport (16 atoms, 10 bands, 249 irreducible k-points): 9 s on 4 vCPUs (AMD EPYC).", "Together these used 2.5 vCPU-hours."]}}